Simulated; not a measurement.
{"formula": "Zn2BeO3", "space_group": "Imm2", "property": "point defect", "of": {"defect": "Li on Be's site"}, "method": {"name": "r²SCAN supercell at one k-point, searched from several starting structures in PBEsol, corrected for its size, and set against HSE06's band edges", "program": "VASP 6.6.1, with our DFT code for the band edges and the permittivity, and pydefect 0.10.1 for the correction", "known_error": "Twenty-four acceptors' levels were 0.26 eV from measured ones on average, and mostly too deep, and localised holes were up to 0.8 eV too deep; formation energies were 0.5 eV off for Schottky and Frenkel pairs, nearly all in halides, and a like calculation of neutral oxygen vacancies was 0.8 eV off."}, "notes": ["Charges from +1 to −1 were calculated, in a supercell of 96 atoms whose images lie 10.6 Å apart. There, at one mean-value k-point, away from Γ, VASP relaxed nine defect structures with PBEsol, and then, with r²SCAN, the best at each charge that the defect held. A relaxation stops, often at its first step in the second functional, once it is predicted to gain under 4 meV more in the first or 8 meV in the second, and that gain is counted. One that runs out of steps may have up to 50 meV left. The size correction (after Kumagai and Oba) uses a static permittivity of 8.0 to 10.5 by axis.", "The remaining notes are on the crystal's structure and ground state.", "The gap of an oxide of Zn, Cd, In or tetravalent Sn in r²SCAN is often half the real one."], "caution": "Some of these results are doubtful; see the notes after them.", "values": {"host_band_gap_eV": 3.57, "stable_charges": [0, -1], "further_charges_may_be_stable": true, "transition_levels": [{"charges": "0/-1", "above_valence_band_eV": 0.67, "below_conduction_band_eV": 2.9, "kind": "hole localised at the defect"}], "formation_energy_with_fermi_level_at_valence_band_top_eV": {"+1": 1.82, "0": 1.35, "-1": 2.02}, "formation_energy_with_fermi_level_in_mid_gap_eV": 0.23, "growth_for_these_energies": {"favours_the_defect": "most", "chemical_potentials_from_elements_at_0_K_eV": {"Li": -2.47, "Be": -4.86}, "in_equilibrium_with": ["the phases into which the crystal would decompose, in its place", "O₂ gas at 1000 K and 1 bar", "solid BeO from the Materials Project", "solid ZnO from the Materials Project", "solid Li₁₀Zn₄O₉ from the Materials Project"]}, "unpaired_electrons": {"0": 1, "-1": 0}}, "structure": {"cell": {"a": 2.985, "b": 9.104, "c": 4.371}, "sites": [["Zn", "4d", 0, 0.3382, 0], ["Be", "2a", 0, 0, 0.0028], ["O", "2b", 0, 0.5, 0.298], ["O", "4d", 0, 0.1483, 0.2114]], "relaxed_in": "r²SCAN", "starting_structure": "a calculated one from the Alexandria database"}, "ground_state": {"method": "r²SCAN", "program": "our DFT code", "energy_above_hull_meV_per_atom": 64, "magnetic_order": "none"}, "notes_on_the_results": {"notes": ["Aligned by the mean electrostatic potential, HSE06's valence-band top lies 0.93 eV below r²SCAN's, and its conduction-band bottom 0.32 eV above r²SCAN's, whose gap is 2.33 eV with the supercell's settings. Unless it is said below, a deep level stays put while those edges move, so its depth changes by that edge's shift.", "At the level (0/−1) the hole is localised on a single O (one with 1 Li and 3 Zn neighbours). Its energy is taken from the orbital that it empties, in the distorted cell with that orbital filled, since r²SCAN would spread it out, and moves with the valence-band top from r²SCAN to HSE06. In our tests holes that spread this far over their neighbours came out 0.2 to 0.3 eV too deep in a cell of the usual size. It isn't known whether the defect can turn positive, since no starting structure put a second hole into the first one's distortion.", "At a charge of −1, it has 4 O at 1.85 to 1.99 Å, where Be had 4 O at 1.63 to 1.74 Å. At a charge of 0 the defect has the localised hole. 39% of its orbital is on one O, with 8% on one Zn and 8% on another O nearby. The first O's bond to Li, of 1.85 Å, lengthens by 0.17 Å, and its 3 bonds to Zn, of 1.90 Å, lengthen by 0.02 Å.", "At a charge of +1 it or the atoms near it can rearrange, but the best such structure that was found misses being stable by 0.47 eV where it comes nearest: it has 4 O at 1.82 to 1.87 Å, where Be had 4 O at 1.63 to 1.74 Å, and lies 0.4 Å off the site, and two O have formed a bond of 1.54 Å.", "These energies put the crystal 64 meV per atom above its competing phases of other formulas, so it is taken as level with them, which narrows the chemical potentials' range or fixes them.", "The following capture's numbers are only for information, and aren't settled, since the carrier is loosely trapped, and in GaN such a one's emission came out 0.8 eV too low. At a charge of 0 the defect can capture an electron from the conduction-band bottom, which frees 2.90 eV. The atoms then move, by 1.2 amu^½ Å in mass-weighted distance, and give 0.51 eV to phonons, so the emission peaks at 2.39 eV. Of that relaxation, 0.27 eV is the correction for the cell's size, mostly for the ions' polarisation beyond it. The motion and its forces are only those within the cell. By the forces that set off that motion, the phonons' mean energy is 66 meV, and so the Huang–Rhys factor is 7.7. That makes the band 0.43 eV wide at half its height in the cold, and 0.47 eV at 300 K. The two states' parabolas cross 2.8 eV up, which is the classical barrier to capture without light. Any error in HSE06's gap passes into these energies.", "O₂ is taken as no richer than at 1000 K and 1 bar, and all else is at 0 K. With the Fermi level less than 1.55 eV below the conduction-band bottom its energy is below zero, so it would form until it had pushed the Fermi level back. No growth is in equilibrium with so unstable a crystal. Its own atoms' chemical potentials are on average 0.06 eV higher than those that are used, and one element's may be many times that, which would shift the formation energies, but not the levels.", "Only the nearest neighbours are listed, so longer bonds may be left out. HSE06 often makes so wide a gap too narrow, by a few tenths of an eV or, in the widest, by over 2 eV, so levels may lie further from one edge or both than is given, and one just inside the true gap may be missed. The edges' error also passes into the formation energies of charged states, and of those with a shallow or localised carrier."]}, "run_times": {"this_property": ["Our DFT code, r²SCAN single point (6 atoms, 144 k-points): 5 s on 4 vCPUs (Intel Xeon 6975P-C).", "Our DFT code, HSE06 single point (6 atoms, 144 k-points): 10 s on 16 vCPUs (AMD EPYC).", "Our DFT code, r²SCAN single point with band energies (6 atoms, 384 k-points, bands at 4 k-points): 4 s on 4 vCPUs (AMD EPYC).", "Our DFT code, r²SCAN DFPT Γ-point phonons, permittivity and Born charges with their ground state (6 atoms, 243 k-points, further k-points of its own for the field's response): 36 s on 4 vCPUs (Intel Xeon 6975P-C).", "pydefect, finite-size charge corrections, 15 runs: 2 to 4 s each on 4 vCPUs (AMD EPYC), summing to 44 s.", "Its runs, timed or not, include those on the perfect crystal, and any on an element, but not those behind its hull of competing phases."]}}